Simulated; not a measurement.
{"formula": "Mg5PtZn4", "space_group": "P4/mmm", "property": "electric field gradients and quadrupole couplings", "method": {"name": "r²SCAN", "program": "dft", "known_error": "These runs use's own PAW data, which differ from the ground state's."}, "notes": ["The gradients are for atoms at rest. Vzz is the tensor's principal value of largest size. A coupling is the size of eQVzz/h, for the isotope's tabulated quadrupole moment Q (Stone, IAEA, INDC(NDS)-0833, 2021). A site's number counts its element's sites in the structure's order.", "Spin–orbit coupling is left out, which can move the gradients at and beside Pt. In our tests it moved some heavy elements' by next to nothing, and Bi's in Bi₂Se₃ by over half.", "We haven't compared a gradient at Pt with measurement, so the known error doesn't cover it."], "structure": {"cell": {"a": 3.279, "c": 15.757}, "sites": [["Mg", "1a", 0, 0, 0], ["Mg", "2g", 0, 0, 0.204], ["Mg", "2g", 0, 0, 0.4087], ["Pt", "1d", 0.5, 0.5, 0.5], ["Zn", "2h", 0.5, 0.5, 0.1005], ["Zn", "2h", 0.5, 0.5, 0.3094]], "relaxed_in": "r²SCAN", "starting_structure": "a guess, made by putting other elements into a known structure and scaling its cell"}, "values": {"sites": {"Mg1": {"Vzz_1e21_V_per_m2": 0.09, "asymmetry": 0.0, "isotope": "25Mg", "quadrupole_coupling_size_MHz": 0.431, "highest_NQR_line_MHz": 0.129}, "Mg2": {"Vzz_1e21_V_per_m2": -0.37, "asymmetry": 0.0, "isotope": "25Mg", "quadrupole_coupling_size_MHz": 1.78, "highest_NQR_line_MHz": 0.533}, "Mg3": {"Vzz_1e21_V_per_m2": 0.36, "asymmetry": 0.0, "isotope": "25Mg", "quadrupole_coupling_size_MHz": 1.71, "highest_NQR_line_MHz": 0.514}, "Pt": {"Vzz_1e21_V_per_m2": -1.9, "asymmetry": 0.0, "Vzz_axis": "along c (towards a neighbouring Zn)"}, "Zn1": {"Vzz_1e21_V_per_m2": -0.17, "asymmetry": 0.0, "isotope": "67Zn", "quadrupole_coupling_size_MHz": 0.515, "highest_NQR_line_MHz": 0.155}, "Zn2": {"Vzz_1e21_V_per_m2": -1.27, "asymmetry": 0.0, "isotope": "67Zn", "quadrupole_coupling_size_MHz": 3.75, "highest_NQR_line_MHz": 1.12}}}, "ground_state": {"method": "r²SCAN", "program": "dft", "energy_above_hull_meV_per_atom": 97, "magnetic_order": "none"}, "notes_on_the_results": {"notes": ["By Löwdin's projections in the DFT code, Pt's d orbitals hold 9.49 electrons, and dxy + dx²−y² − (dxz + dyz)/2 − dz² is +0.02, with z along the axis of Vzz. These counts move charge from anions to cations, so they compare only between sites with like neighbours, and to about 0.03 electron. A positive imbalance makes Vzz more positive, but uneven p orbitals, which aren't counted, often outweigh it.", "The gradient at Pt is what is left of large parts that cancel.", "At Mg1, Mg2, Mg3, Zn1 and Zn2, a coarser mesh of k-points may change the gradient by up to a quarter, or by 0.04 × 10²¹ V/m² where it is small."]}, "run_times": {"this_property": ["r²SCAN single point with electric field gradients (10 atoms, 2,352 k-points): 80 s on 4 vCPUs (Intel Xeon).", "r²SCAN single point with electric field gradients on a coarser k-mesh as a check (10 atoms, 1,176 k-points): 60 s on 4 vCPUs (Intel Xeon).", "r²SCAN single point (10 atoms, 512 k-points): 35 s on 4 vCPUs (Intel Xeon).", "Together these used 12 vCPU-minutes."]}}